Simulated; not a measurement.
{"formula": "Y2Pd3AgAl4", "space_group": "P-4m2", "property": "Bader charges", "method": {"name": "r²SCAN, with Bader's analysis of the density", "program": "our DFT code", "known_error": "In our tests on over 100 crystals, our DFT code's and VASP's mean charges of an element differed by 0.01 e in the median, and by about 0.3 e at most, in perchlorates, where our DFT code's match a calculation with all the electrons."}, "notes": ["Sites are numbered by element in the order of the structure's list, and are given only where an element's atoms differ by 0.05 e or more.", "A Bader charge is not an oxidation state: in a salt it's usually smaller, and in an alloy it also counts how the atoms share the space.", "Our own script averages the atoms' charges, and gives any maximum of the density on a bond between two like atoms of a non-metal or metalloid to those atoms.", "Electrons between the atoms, as in an electride, count as an atom's unless the density has a maximum there."], "values": {"mean_charges_e": {"Y": 1.75, "Pd": -2.59, "Ag": -1.32, "Al": 1.39}, "charges_of_unlike_sites_e": {"Pd1": -1.76, "Pd2": -3.0, "Al1": 1.47, "Al2": 1.46, "Al3": 1.32}, "mean_basin_volumes_Å3": {"Y": 16.4, "Pd": 30.1, "Ag": 24.4, "Al": 9.9}}, "structure": {"cell": {"a": 4.221, "c": 10.513}, "sites": [["Y", "2g", 0, 0.5, 0.2569], ["Pd", "1a", 0, 0, 0], ["Pd", "2g", 0, 0.5, 0.632], ["Ag", "1b", 0.5, 0.5, 0], ["Al", "1c", 0.5, 0.5, 0.5], ["Al", "1d", 0, 0, 0.5], ["Al", "2g", 0, 0.5, 0.8643]], "relaxed_in": "r²SCAN", "starting_structure": "a calculated one from the Alexandria database"}, "ground_state": {"method": "r²SCAN", "program": "our DFT code", "energy_above_hull_meV_per_atom": 65, "magnetic_order": "none"}, "run_times": {"this_property": ["Our DFT code, r²SCAN single point with Bader charges (10 atoms, 486 k-points): 45 s on 4 vCPUs (AMD EPYC)."]}}